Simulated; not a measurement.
{"formula": "Ni5Pt6Sn", "space_group": "Immm", "property": "orbital make-up of the electronic states", "method": {"name": "r²SCAN, with Löwdin's projections of the states", "program": "our DFT code", "known_error": "In our tests on 61 crystals, our DFT code and VASP agreed within 0.05 eV on a centre and 1 point on a share nine times in ten, but another choice of orbitals often changes a share by 10 to 60% of itself, and typically moves a centre by 0.1 eV, or by 0.3 for an early metal's d and 0.7 for a metal's p."}, "notes": ["Our DFT code projects the states on free atoms' orbitals, made orthogonal by Löwdin's method, and our own script averages over energy, so counts and shares are approximate.", "A shell's centre is the mean energy of the middle 80% of its filled states, over all its element's atoms, and its marks are the means around their 10% and 90% points. Its count includes its share of the bonds, so a formally empty shell has one too.", "Energies are from the Fermi level, and states are counted down to −12 eV, or −17 for Sn 5s and Sn 5p. A shell may have gaps between its marks, so its centre is a mean and needn't be a level. Weight in a distant band can pull a mark far out, and the centre too.", "Densities of states are of both spins, and are converged to about 5%, except beside narrow peaks and in dips. Those at the Fermi level are averaged over about 0.1 eV, so beside a steep edge they take in its tail.", "The rest of the states lies in shells that aren't named, such as most elements' outer s, or in no orbital, as between the atoms. Most metals' empty p shells aren't projected on, so their neighbours' counts and shares take in part of that weight.", "These states are calculated without spin–orbit coupling, which would split Pt 5d and Sn 5p.", "The remaining notes are on the crystal's structure and ground state.", "r²SCAN can give a metal moments that are too large, or that the real one lacks, and can choose the wrong order."], "structure": {"cell": {"a": 3.921, "b": 7.227, "c": 11.705}, "sites": [["Ni", "2a", 0, 0, 0], ["Ni", "4i", 0, 0, 0.3322], ["Ni", "4j", 0.5, 0, 0.1709], ["Pt", "4h", 0, 0.2683, 0.5], ["Pt", "8l", 0, 0.242, 0.1696], ["Sn", "2d", 0.5, 0, 0.5]], "relaxed_in": "r²SCAN", "starting_structure": "a calculated one from the Alexandria database"}, "values": {"filled_shells": {"Ni 3d": {"electrons_per_atom": 8.7, "centre_eV": -1.99, "lower_mark_eV": -4.3, "upper_mark_eV": -0.6}, "Pt 5d": {"electrons_per_atom": 9.0, "centre_eV": -3.7, "lower_mark_eV": -5.9, "upper_mark_eV": -1.2}, "Sn 5s": {"electrons_per_atom": 1.4, "centre_eV": -8.82, "lower_mark_eV": -10.9, "upper_mark_eV": -2.2}, "Sn 5p": {"electrons_per_atom": 2.8, "centre_eV": -5.08, "lower_mark_eV": -7.8, "upper_mark_eV": -1.5}}, "states_at_the_fermi_level_per_eV_per_atom": 0.92, "mean_states_per_eV_per_atom_in_ranges_from_the_fermi_level": {"−1.5 to 0 eV": 1.49, "−0.3 to 0 eV": 0.94, "0 to 0.3 eV": 0.87, "0 to 1.5 eV": 0.53}, "shares_at_the_fermi_level_percent": {"Ni 3d": 60, "Pt 5d": 29, "Sn 5p": 2, "Sn 5s": 1, "the rest": 9}, "states_at_the_fermi_level_per_eV_per_atom_of_its_element": {"Ni 3d": 1.31, "Pt 5d": 0.53, "Sn 5s": 0.096, "Sn 5p": 0.21}}, "ground_state": {"method": "r²SCAN", "program": "our DFT code", "energy_above_hull_meV_per_atom": 27, "magnetic_order": "ferromagnetic"}, "notes_on_the_results": {"notes": ["Within 1.5 eV of the Fermi level the density of states, per eV and atom and averaged over about 0.1 eV, is highest (2.17) at −1.30 eV. Within 1.5 eV of the Fermi level it is lowest (0.26) at +1.25 eV."]}, "run_times": {"this_property": ["Our DFT code, r²SCAN single point with density of states (12 atoms, 10×10×10 k-mesh, 19×19×19 k-mesh for the density of states, spin-polarised): 19 min on 16 vCPUs (AMD EPYC)."]}}